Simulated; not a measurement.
{"formula": "Sr3TeO4I2", "space_group": "Amm2", "property": "Bader charges", "method": {"name": "r²SCAN, with Bader's analysis of the density", "program": "our DFT code", "known_error": "In our tests on over 100 crystals, our DFT code's and VASP's mean charges of an element differed by 0.01 e in the median, and by about 0.3 e at most, in perchlorates, where our DFT code's match a calculation with all the electrons."}, "notes": ["Sites are numbered by element in the order of the structure's list, and are given only where an element's atoms differ by 0.05 e or more.", "A Bader charge is not an oxidation state: in a salt it's usually smaller, and in an alloy it also counts how the atoms share the space.", "Our own script averages the atoms' charges, and gives any maximum of the density on a bond between two like atoms of a non-metal or metalloid to those atoms.", "The values leave out spin–orbit coupling.", "The remaining notes are on the crystal's structure and ground state.", "The gap in r²SCAN is typically 20 to 30% too narrow, by our tests."], "values": {"mean_charges_e": {"Sr": 1.6, "Te": 2.25, "I": -0.8, "O": -1.36}, "charges_of_unlike_sites_e": {"Sr1": 1.58, "Sr2": 1.63, "Sr3": 1.58}, "mean_basin_volumes_Å3": {"Sr": 18.4, "Te": 19.9, "I": 47.8, "O": 15.6}}, "structure": {"cell": {"a": 5.8, "b": 5.813, "c": 13.831}, "sites": [["Sr", "2a", 0, 0, 0], ["Sr", "2a", 0, 0, 0.3239], ["Sr", "2b", 0.5, 0, 0.5026], ["Te", "2b", 0.5, 0, 0.8533], ["I", "2a", 0, 0, 0.6445], ["I", "2b", 0.5, 0, 0.1561], ["O", "8f", 0.2731, 0.2267, 0.9057]], "relaxed_in": "r²SCAN", "starting_structure": "a calculated one, made by putting other elements into a structure from the Materials Project or the Crystallography Open Database and relaxing it with the learned potential PET-OMat"}, "ground_state": {"method": "r²SCAN", "program": "our DFT code", "energy_above_hull_meV_per_atom": 0, "magnetic_order": "none"}, "run_times": {"this_property": ["Our DFT code, r²SCAN single point with Bader charges (10 atoms, 160 k-points): 36 s on 4 vCPUs (Intel Xeon)."]}}